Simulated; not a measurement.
{"formula": "Ti3Co4Cu", "space_group": "R-3m", "property": "plasma frequency and Fermi velocity", "method": {"name": "r²SCAN", "program": "The DFT code and BoltzTraP2 26.3.1", "known_error": "In our tests on 28 metals, its plasma frequencies missed the measured ones by 13% in the median and were mostly too high, most of all in the magnets Fe and FeSn, at 1.7 and 2.6 times the measured."}, "notes": ["BoltzTraP2 interpolated the bands from 732 irreducible k-points. The sums over the Fermi surface are at 300 K, without spin–orbit coupling, averaged over magnetic domains. The plasma frequency is Drude's, unscreened. All electrons are taken to have one mean free path λ, which isn't calculated. Correlations that make electrons heavier are left out.", "These are the figures of the magnetic order that is given, and can change much with that order.", "The remaining notes are on the crystal's structure and ground state.", "r²SCAN puts the magnetic metals Cr, Fe and Co too low in energy beside many of their compounds, so one that has been made can seem unstable, most of all where that element is among its competing phases.", "r²SCAN can give a metal moments that are too large, or that the real one lacks, and can choose the wrong order."], "caution": "The crystal's structure or ground state is in some doubt; see the notes after the results.", "values": {"plasma_frequency_eV": 3.13, "rms_fermi_velocity_1e5_m_per_s": 3.36, "resistivity_times_mean_free_path_1e-16_ohm_m2": 18.1, "lowest_plasma_frequency_eV": 3.04, "highest_plasma_frequency_eV": 3.17, "resistivity_times_mean_free_path_along_best_axis_1e-16_ohm_m2": 17.9, "resistivity_times_mean_free_path_along_worst_axis_1e-16_ohm_m2": 18.5}, "structure": {"cell": {"a": 4.133, "c": 20.284}, "sites": [["Ti", "3a", 0, 0, 0], ["Ti", "6c", 0, 0, 0.243], ["Co", "6c", 0, 0, 0.121], ["Co", "6c", 0, 0, 0.3729], ["Cu", "3b", 0, 0, 0.5]], "relaxed_in": "r²SCAN", "starting_structure": "a calculated one from the Alexandria database"}, "ground_state": {"method": "r²SCAN", "program": "dft", "energy_above_hull_meV_per_atom": 29, "magnetic_order": "antiferromagnetic"}, "notes_on_the_results": {"notes": ["The plasma frequency is 3.17 eV in the ab plane and 3.04 along c, with a root mean square of 3.13. On their own k-mesh, these sums have 0.41 states per eV and atom at the Fermi level.", "The resistivity times λ is 17.9 × 10⁻¹⁶ Ω m² in the ab plane and 18.5 along c, with a harmonic mean of 18.1.", "The remaining notes are on the crystal's structure and ground state.", "In its magnetic order, a distortion strains the crystal by up to 2.6% and shifts atoms by up to 0.02 Å, which is averaged out in the structure that is given."]}, "run_times": {"this_property": ["r²SCAN single point with band energies, 7 runs (16 atoms, 420 k-points, spin-polarised): from 50 s (bands at 110 k-points) to 97 s (bands at 320 k-points) on 16 vCPUs (AMD EPYC), summing to 9.4 min.", "BoltzTraP2, band interpolation and Boltzmann transport, 3 runs (16 atoms, 16 bands): from 6 s (110 irreducible k-points) to 8 s (732 irreducible k-points) on 4 vCPUs (AMD EPYC), summing to 20 s.", "Together these used 2.5 vCPU-hours."]}}